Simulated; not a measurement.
{"formula": "CsGaSiO4", "space_group": "P6_3", "property": "effective masses", "method": {"name": "r²SCAN without spin–orbit coupling or phonons, as the bare bands' conductivity masses, averaged over each edge's carriers at 300 K", "program": "The DFT code and BoltzTraP2 26.3.1", "known_error": "We have no test on bands as narrow as its holes', whose masses depend strongly on the functional, and whose real carriers often hop as small polarons, while in our tests the electrons' masses of 12 semiconductors were 8% off HSE06's."}, "notes": ["A carrier's mass is the harmonic mean over directions.", "The distance to the next band is the least at one k-point, among the states within 0.1 eV of the edge.", "Coordinates of k are in the reciprocal axes of the conventional cell.", "The remaining notes are on the crystal's structure and ground state.", "The gap in r²SCAN is typically 20 to 30% too narrow, by our tests."], "caution": "The crystal's structure or ground state is in some doubt; see the notes after the results.", "values": {"electron_mass_mₑ": 0.45, "electron_masses_by_direction_mₑ": {"in the ab plane": 0.44, "along c": 0.46}, "electron_density_of_states_mass_mₑ": 0.44, "effective_density_of_conduction_states_at_300_K_per_cm3": 7.3e+18, "conduction_bottom_at": "Γ", "distance_to_the_next_conduction_band_eV": 1.67, "hole_mass_mₑ": 5.9, "hole_masses_by_direction_mₑ": {"in the ab plane": 25, "along c": 2.4}, "hole_density_of_states_mass_mₑ": 11, "effective_density_of_valence_states_at_300_K_per_cm3": 8.5e+20, "valence_top_at": "near k = (0, 0, 0.2)", "distance_to_the_next_valence_band_eV": 0.0}, "structure": {"cell": {"a": 5.446, "c": 9.009}, "sites": [["Cs", "2a", 0, 0, 0], ["Ga", "2b", "1/3", "2/3", 0.1908], ["Si", "2b", "1/3", "2/3", 0.8078], ["O", "2b", "1/3", "2/3", 0.9878], ["O", "6c", 0.0224, 0.5977, 0.7497]], "relaxed_in": "r²SCAN", "starting_structure": "a calculated one, made by putting other elements into a structure from the Materials Project or the Crystallography Open Database and relaxing it with the learned potential PET-OMat"}, "ground_state": {"method": "r²SCAN", "program": "dft", "energy_above_hull_meV_per_atom": 27, "magnetic_order": "none"}, "notes_on_the_results": {"notes": ["The remaining notes are on the crystal's structure and ground state.", "The crystal lies 27 meV per atom above another structure of this formula, one built by analogy with a form of CsAlSiO₄, in space group Pna2_1."]}, "run_times": {"this_property": ["r²SCAN single point with band energies, 2 runs (14 atoms, 75 k-points): 10 s (bands at 1 k-point) and 22 s (bands at 36 k-points) on 4 vCPUs (Intel Xeon).", "r²SCAN single point with band energies, 5 runs (14 atoms, 75 k-points): from 17 s (bands at 253 k-points) to 38 s (bands at 258 k-points) on 16 vCPUs (Intel Xeon), summing to 2.0 min.", "BoltzTraP2, band interpolation and Boltzmann transport (14 atoms, 5 bands, 636 irreducible k-points): 41 s on 4 vCPUs (AMD EPYC).", "Together these used 37 vCPU-minutes."]}}